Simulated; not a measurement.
{"formula": "SrCO3", "space_group": "P2_1/m", "property": "relaxed structure and formation energy", "method": {"name": "r²SCAN", "program": "dft", "known_error": "On oxides and halides in our tests, it missed measured formation enthalpies by 0.07 eV per atom and volumes by 1% on average. Its competing phases and elements may have used any of our builds. Put on one zero, their energies agreed within 0.13 meV per atom in nine of ten, but about one magnetic run in fifty ended in another state."}, "notes": ["A learned potential took the relaxation's first steps, and DFT finished it. No distortion of lower symmetry was looked for, except any that an order of spins or orbitals brings, so the crystal may be unstable against one.", "The hull is built from a list of measured and predicted phases of these elements, in the same method. Most of those were relaxed by a learned potential and then loosely by DFT, which in a few left the potential's cell as it was.", "A label such as O1 counts that element's sites, in the structure's order.", "The gap in r²SCAN is typically 20 to 30% too narrow, by our tests."], "values": {"formation_energy_eV_per_atom": -2.446, "energy_above_hull_meV_per_atom": 18, "cohesive_energy_eV_per_atom": 6.03, "band_gap_eV": 5.24, "gap_is_direct": false, "least_direct_gap_eV": 5.38, "density_g_per_cm3": 3.68, "volume_Å3_per_atom": 13.31, "magnetic_order": "none", "dimensions_of_bonding": 3, "is_polar": false, "nearest_neighbours_Å": {"C–O": 1.29, "Sr–O": 2.51}, "neighbours": {"Sr": "9 O at 2.51 to 2.76 Å", "C": "3 O at 1.29 Å", "O1": "1 C at 1.29 Å and 3 Sr (1 at 2.51 and 2 at 2.76 Å)", "O2": "1 C at 1.29 Å and 3 Sr (1 at 2.55, 1 at 2.65 and 1 at 2.73 Å)"}, "shortest_distances_of_other_pairs_Å": {"Sr–C": 2.98}, "lowest_mixture_of_other_formulas": [{"formula": "CO2", "space_group": "Pa-3", "share_of_atoms": 0.6, "formation_energy_eV_per_atom": -1.365, "structure_is_from": "the Materials Project"}, {"formula": "SrO", "space_group": "Fm-3m", "share_of_atoms": 0.4, "formation_energy_eV_per_atom": -2.976, "structure_is_from": "the Materials Project"}], "energy_above_that_mixture_meV_per_atom": -436}, "measured": ["Measured on SrCO3 (strontianite, Pnma): density 3.7 g/cm³.", "Measured on SrCO3 (orthorhombic, Pnma): density 3.785 g/cm³.", "Measured on SrCO3 (Pnma): formation enthalpy -1220.1 kJ/mol (298 K).", "Measured on SrCO3 (Pnma): formation enthalpy -1219.2 kJ/mol (298 K).", "Measured on SrCO3 (strontianite, Pnma): formation enthalpy -1218 kJ/mol (298 K).", "Measured on SrCO3 (Pnma): volume 12.95 Å³/atom (diffraction).", "Measured on SrCO3 (Pnma): volume 12.84 Å³/atom (diffraction)."], "structure": {"cell": {"a": 4.299, "b": 5.08, "c": 6.417, "beta": 108.21}, "sites": [["Sr", "2e", 0.1082, 0.25, 0.2723], ["C", "2e", 0.5013, 0.25, 0.746], ["O", "2e", 0.8028, 0.25, 0.8682], ["O", "4f", 0.3553, 0.0307, 0.6785]], "relaxed_in": "r²SCAN", "before_relaxation": {"source": "a calculated one from the Alexandria database", "space_group": "P2_1/m", "cell": {"a": 4.326, "b": 5.149, "c": 6.584, "beta": 108.82}, "sites": [["Sr", "2e", 0.1042, 0.25, 0.2723], ["C", "2e", 0.5028, 0.25, 0.7464], ["O", "2e", 0.8039, 0.25, 0.8727], ["O", "4f", 0.3571, 0.0314, 0.6768]]}}, "notes_on_the_results": {"notes": ["Through its 9 O, Sr shares edges with 8 Sr and 3 C, and corners with 2 Sr and 3 C. Through its 3 O, C shares edges with 3 Sr, and corners with 3 Sr.", "The formation energy is relative to fcc Sr (ferromagnetic in r²SCAN, unlike the real metal; the moments lower that metal by about 8 meV per Sr atom), graphite and O₂ molecules.", "The crystal lies 18 meV per atom above another structure of this formula, a measured one (COD 9008198) in space group Pnma. That structure has a formation energy of −2.464 eV per atom and 12.9 Å³ per atom, and is listed with 20 atoms in its primitive cell. On its own mesh of k-points, that structure's gap is 5.1 eV in r²SCAN.", "No moments survive from a start with parallel spins.", "The band gap is indirect, from the zone-boundary point k = (0.5, 0, 0) to a point near k = (0.33, 0, −0.38). The least direct gap lies at a point near k = (0.32, 0, −0.45). Here k is in the reciprocal axes of the conventional cell."]}, "run_times": {"relaxation_and_ground_state": ["The learned potential PET-MAD, first guess at the structure, which DFT may not use (10 atoms): 16 s on 4 vCPUs (AMD EPYC).", "r²SCAN single point, 2 runs (10 atoms): 9 s (72 k-points, spin-polarised) and 10 s (270 k-points) on 4 vCPUs (AMD EPYC).", "r²SCAN relaxation (10 atoms, 72 k-points, 6 steps): 10 s on 4 vCPUs (AMD EPYC).", "r²SCAN single point with band energies (10 atoms, 72 k-points, bands at 162 k-points): 5 s on 16 vCPUs (AMD EPYC).", "r²SCAN single point with band energies, 2 runs (10 atoms, 72 k-points): 8 s (bands at 48 k-points) and 10 s (bands at 17 k-points) on 4 vCPUs (AMD EPYC).", "Together these used 5.5 vCPU-minutes."]}}